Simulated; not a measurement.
{"step": "TiCpCl3* → TiCpCl2* + Cl*", "covered_by": "Ti*, 24 in the cell, or 17.6 a nm²", "abbreviations": {"Cp": "cyclopentadienyl, C5H5"}, "face": "C54-TiSi₂(111)", "about": "Part of a network of reactions for the thermal atomic layer deposition of TiSi2 on itself. The slab was cut from the crystal at rev-vdW-DF2's lattice (a = 4.805, b = 8.267, c = 8.541 Å), and is 6.9 Å thick, with its lowest 42% of atoms held and Si outermost. In rev-vdW-DF2 it had the lowest surface energy of 26 endings of 9 low-index faces that aren't polar, each in its smallest cell, at chemical potentials midway between those of the film's equilibria with its two neighbouring solids. In rev-vdW-DF2's tests of this slab with Cl, CO and an adatom, a finer k-mesh than the energies' moved an energy of adsorption by up to 0.01 eV (1.1%), a wider cell (where the site was the same) by 0.006 eV (0.5%), and more held layers by 0.04 eV (3.5%), where the percentages are of those energies' mean size. The film is taken to be this form of the crystal, though it may grow in another, or be amorphous.", "method": "Plane-wave PAW DFT in our DFT code. rev-vdW-DF2 made the structures and vibrations, from starts that learned potentials proposed, and r²SCAN+rVV10, optB88-vdW and RPBE are single points on those structures. optB88-vdW is close kin to rev-vdW-DF2, so their agreement shows little. RPBE has no dispersion, so it binds large fragments too weakly, to the slab and to each other. A star marks what is adsorbed. Energies are electronic, with no zero-point energy unless they say so. PET-MAD ran with D3 dispersion. The slab is Ti24Si48, with its lowest 30 atoms held, in a cell of 1.36 nm² by 27.5 Å, with a dipole correction. Its k-mesh is 2×2 shifted for structures and 3×3 for energies, which are extrapolated from a Gaussian smearing of 0.2 eV. Each energy had a search for lower electronic states. rev-vdW-DF2's also tested for a magnet, and the other methods have spin only where it found one. In a bond or a structure the slab's atoms are marked (s) and the layer's (l), and z is from the slab's highest atom under the layer alone. Atoms count as bonded within 1.22 times the sum of their covalent radii plus 0.1 Å, and hollows of different stacking aren't told apart. Wavenumbers are with the slab held still, so by the reduced mass the stretch of a bond to one of its atoms is too low, by up to about half where that atom is much the lighter. The layer is held still too, so the stretch of a heavy atom's bond to one of its light atoms can be several times too low. The layer serves as the surface. Its atoms stay near their places in the lowest arrangement found in which all touch the slab, and none of the slab's moves by over about 1.8 Å. Each energy is taken against that layer alone. Whatever the equation names is added to the whole layer. Whether such a layer would form, or last at a process's temperature, isn't tested here. Each reactant and product is at its lowest found, in a cell of its own with the whole layer.", "the_layer_alone_in_rev-vdW-DF2": {"copies_by_their_bonds": {"Ti to 2 Si": 6, "Ti to 1 Si": 6, "Ti to 4 Si and 2 Ti": 6, "Ti to 3 Si and 1 Ti": 6}, "contacts_of_bonding_length_between_copies": {"Ti–Ti": 78}, "it_rebuilds_the_face": "It moves atoms of the slab by up to about 0.9 Å."}, "search": "The learned potential PET-MAD began 18 scans and 40 guesses with the bonds half made, and refined the lowest. DFT tried 4 of its lowest paths, and a lower one may exist. Moves between sites are taken to be faster than the step.", "known_errors": ["Against 15 barriers of small molecules on Ru, Rh, Ir and NiAl, derived from measurements (three are those of functionals that match molecular beams, one of them RPBE), the mean absolute error was 0.41 eV (46% of the mean size) in rev-vdW-DF2, 0.50 (55%) in r²SCAN+rVV10, 0.35 (39%) in optB88-vdW and 0.16 (18%) in RPBE. On average rev-vdW-DF2 put the 7 from the gas 0.56 eV (77%) too low, the 5 splittings on the surface 0.29 eV (31%) too low and the 3 recombinations 0.28 eV (22%) too high. In rev-vdW-DF2, 29 differences between them of over 0.2 eV (0.87 on average) were 58% off, and 86% had the right sign. So rev-vdW-DF2 missed our pass mark (0.2 eV and 25%, with differences under 50% off and 85% right in sign). RPBE met it. Trends between faces are barely tested. No measured case had a halogen, a precursor or a large ligand, or was on Mo or a silicide.", "In all 26 whole reactions that were checked against tabulated enthalpies (of metal halides, carbonyls and RuO₄), all four methods put the way from the gaseous precursor to the film too far uphill, by a mean 1.6 to 1.9 eV a molecule (47% to 57% of the mean size). Their spread doesn't show this error, and how it's shared among the steps is unknown.", "That check is of clean faces. Among spectators only two values were checked, water's binding among O on Ru and CO's barrier to burning among O on Rh (with 0.44 of a layer, against the measured 0.5), and the mean absolute error was 0.18 eV (20% of the mean size) in rev-vdW-DF2, 0.33 (37%) in r²SCAN+rVV10, 0.18 (21%) in optB88-vdW and 0.27 (30%) in RPBE. These are too few for a pass.", "A lower arrangement may exist. A fragment that is no step's reactant has seldom had such a start.", "Of 161 random states and tops on covered faces, a search twice as long from another seed found one lower by over 0.1 eV for 29 (18%), by 1.12 eV at most, and only a higher one for 25. It found one for 1 of the 2 that had none.", "In 14 random cases with no spin in the narrower cells, VASP's r²SCAN+rVV10 gave the saddles' heights over their two ends within 0.008 eV of this program's on average (1.0% of their mean size), and 0.04 eV at worst."], "outcome": "The top is a saddle that was converged on DFT's forces, with a negative curvature along its mode. DFT relaxations from its two sides gave the structures before and after it. Those could stop at 0.05 eV/Å, so either may be a shelf and no true minimum. The Ti–Cl distance is already 3.14 Å in the minimum before this saddle, which is past what counts as a bond. DFT also followed that first stretch, and its top lies 0.10 eV lower in rev-vdW-DF2, though that is no converged saddle.", "top_above_the_reactants_eV": {"covered": {"rev-vdW-DF2": 0.1, "r²SCAN+rVV10": 0.09, "optB88-vdW": 0.11, "RPBE": 0.21, "range": "0.12 eV, 94% of their mean size (0.02 eV without RPBE)"}}, "top_above_the_free_molecule_eV": {"covered": {"rev-vdW-DF2": -4.48, "r²SCAN+rVV10": -4.57, "optB88-vdW": -4.51, "RPBE": -2.43, "range": "2.14 eV, 54% of their mean size (0.09 eV without RPBE)", "signs": "agree"}}, "rates": {"about": "By transition-state theory, at kT/h over the highest in free energy of the top and the two sides, with no tunnelling, diffusion or count of equivalent paths. Where two fragments meet, a constant is per site, and is to be multiplied by both coverages. The adsorbate's atoms vibrate harmonically on a rigid slab, with imaginary modes and those under 50 cm⁻¹ raised to that, which understates the entropy of what is loosely bound. They leave out the layer's own vibrations and the entropy of its arrangements. The products apart have no energy here, so no rise to them is counted.", "°C": [200, 300, 400], "forward": {"rev-vdW-DF2_zero_point_change_to_the_top_eV": -0.04, "rev-vdW-DF2_prefactor_over_the_top_at_300_°C_per_s": "2.8e+12", "log10_rate_constant_per_s": {"rev-vdW-DF2": [11.8, 11.9, 12.0], "r²SCAN+rVV10": [11.8, 12.0, 12.1], "optB88-vdW": [11.6, 11.8, 11.9], "RPBE": [10.6, 10.9, 11.2], "range": [1.2, 1.1, 0.9], "range_without_RPBE": [0.2, 0.2, 0.2]}}, "from_the_gas": {"about": "Of an ideal gas that is trapped at every collision, and then either leaves or takes this step, on 15 sites a nm².", "collisions_per_site_and_s_at_10_Pa": [5500.0, 5000.0, 4600.0], "log10_chance_per_collision": {"rev-vdW-DF2": [0.0, 0.0, 0.0], "r²SCAN+rVV10": [0.0, 0.0, 0.0], "optB88-vdW": [0.0, 0.0, 0.0], "RPBE": [0.0, 0.0, 0.0], "range": [0.0, 0.0, 0.0], "range_without_RPBE": [0.0, 0.0, 0.0]}}}, "in_rev-vdW-DF2": {"apart": {"TiCpCl3*": "Ti to 4 Ti; C to 1 Ti (×2); Cl to 2 Ti (×2); Cl to 1 Ti", "Cl*": "Cl to 2 Ti"}, "along_the_path": {"before": {"eV_against_the_top_on_the_structures_mesh": -0.1, "parting_Ti1–Cl12_Å": 3.14, "bonded": "Ti to 4 Ti; C to 1 Ti (×2); Cl to 4 Ti; Cl to 2 Ti (×2)"}, "top": {"eV_against_the_top_on_the_structures_mesh": 0.0, "parting_Ti1–Cl12_Å": 3.48, "bonded": "Ti to 4 Ti; C to 1 Ti (×2); Cl to 4 Ti; Cl to 2 Ti; Cl to 1 Ti"}, "after": {"eV_against_the_top_on_the_structures_mesh": -0.02, "parting_Ti1–Cl12_Å": 3.58, "bonded": "Ti to 4 Ti; C to 1 Ti (×2); Cl to 4 Ti; Cl to 2 Ti; Cl to 1 Ti"}}, "at_the_top": {"bonds_to_the_slab_Å": {"Ti1–Ti(l)": [2.81, 2.96, 2.98, 3.03], "C2–Ti(l)": [2.38], "C4–Ti(l)": [2.31], "Cl12–Ti(l)": [2.4, 2.6, 2.65, 2.66], "Cl13–Ti(l)": [2.5, 2.58], "Cl14–Ti(l)": [2.4]}, "own_bonds_Å": {"Ti1–C2": 2.3, "Ti1–C4": 2.27, "C2–C4": 1.45, "Ti1–C6": 2.32, "C4–C6": 1.43, "Ti1–C8": 2.4, "C6–C8": 1.42, "Ti1–C10": 2.37, "C2–C10": 1.43, "C8–C10": 1.41, "Ti1–Cl13": 2.55, "Ti1–Cl14": 2.46}, "bader_charge_e": -2.11, "bader_charges_e": {"Ti1": 1.04, "C2": -0.31, "C4": -0.32, "C6": -0.13, "C8": -0.1, "C10": -0.11, "Cl12": -0.84, "Cl13": -0.78, "Cl14": -0.74}, "work_function_eV": {"the_layer_alone": 3.52, "with_it": 3.48}, "moment_of_the_cell_μB": {"the_layer_alone": 4.54, "with_it": 1.76}, "wavenumbers_cm-1": "19i 62 64 95 117 134 137 141 152 156 197 202 211 236 255 304 332 358 568 576 701 736 773 795 828 832 876 975 1006 1056 1061 1093 1247 1322 1349 1402 1409 2743 2824 3124 3136 3147", "structure_Å": "Ti1 0.00 0.00 4.08; C2 -0.60 -2.11 4.79; H3 -0.43 -3.08 4.29; C4 -1.78 -1.27 4.69; H5 -2.72 -1.54 4.16; C6 -1.66 -0.25 5.69; H7 -2.37 0.55 5.86; C8 -0.45 -0.46 6.40; H9 -0.06 0.18 7.19; C10 0.21 -1.58 5.84; H11 1.18 -1.96 6.14; Cl12 -3.09 1.13 2.94; Cl13 2.49 -0.51 3.99; Cl14 0.10 2.42 4.54; Ti(l) 1.57 -0.85 1.70; Ti(l) 1.23 2.22 2.43; Ti(l) -1.31 -1.94 2.53; Ti(l) -0.46 0.45 1.19; Ti(l) -4.44 -0.81 1.74; Ti(l) -1.55 2.95 1.77; Ti(l) -5.01 2.46 2.40; Ti(l) -3.40 1.46 0.38; Ti(l) 4.25 -1.62 2.47"}}, "notes": ["TiCpCl3* is bound differently on the clean face (no bond to the slab), so the two faces' values are of unlike states."], "doubts": ["Some of these results are doubtful; see the notes after them."], "notes_on_the_results": {"doubts": ["TiCpCl3* had the program's warning on its electronic state: changed order.", "In rev-vdW-DF2 3 of 5 starts of TiCpCl3* didn't stay as they were. The lowest of those became TiCpCl2* + Cl*, 0.69 eV below the given state, which may be short-lived.", "On PET-MAD 76 of 112 starts of TiCpCl3* broke up, so it may split as it lands. Its state is only the lowest that stayed whole.", "Cl* had the program's warning on its electronic state: changed order."]}, "run_times": ["a search for a fragment's layers with the learned potential PET-MAD (104 atoms): 3,936 s on 16 vCPUs (AMD EPYC).", "anneals by molecular dynamics, and relaxations with a learned potential, and not DFT (96 atoms): 111 s on one shared H100.", "relaxations with a learned potential, and not DFT (96 atoms): 1 s on one shared H100.", "rev-vdW-DF2 relaxation of a slab in our DFT code, 5 runs (96 atoms): 233 to 412 s each on 16 vCPUs (AMD EPYC, Intel Xeon).", "rev-vdW-DF2 single point on a slab in our DFT code, with a search for lower electronic states, 3 runs (96 atoms): 186 to 1,286 s each on 16 vCPUs (AMD EPYC).", "a search for a fragment's poses with the learned potential PET-MAD (110 atoms): 1,924 s on 16 vCPUs (AMD EPYC).", "a search for a step's saddles with the learned potential PET-MAD (110 atoms): 1,347 s on 16 vCPUs (AMD EPYC).", "rev-vdW-DF2 search for a saddle and its ends in our DFT code, with the learned potential PET-MAD choosing the steps, 2 runs (110 atoms): 2,206 to 2,252 s each on 16 vCPUs (AMD EPYC, Intel Xeon).", "r²SCAN+rVV10 single point on a slab in our DFT code, with a search for lower electronic states (96 atoms): 538 s on 16 vCPUs (AMD EPYC).", "optB88-vdW single point on a slab in our DFT code, with a search for lower electronic states (96 atoms): 367 s on 16 vCPUs (AMD EPYC).", "RPBE single point on a slab in our DFT code, with a search for lower electronic states (96 atoms): 251 s on 16 vCPUs (AMD EPYC).", "rev-vdW-DF2 single point on a slab in our DFT code, with a search for lower electronic states (110 atoms): 369 s on 32 vCPUs (AMD EPYC).", "r²SCAN+rVV10 single point on a slab in our DFT code, with a search for lower electronic states (110 atoms): 947 s on 32 vCPUs (AMD EPYC).", "optB88-vdW single point on a slab in our DFT code, with a search for lower electronic states (110 atoms): 271 s on 32 vCPUs (AMD EPYC).", "RPBE single point on a slab in our DFT code, with a search for lower electronic states (110 atoms): 510 s on 32 vCPUs (Intel Xeon).", "rev-vdW-DF2 force constants of an adsorbate by finite differences in our DFT code, 3 runs (110 atoms): 757 to 1,311 s each on 16 vCPUs (AMD EPYC, Intel Xeon)."]}